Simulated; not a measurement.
{"formula": "Sr6NiRh", "space_group": "C2/m", "property": "magnetic ground state among collinear orders", "method": {"name": "r²SCAN+rVV10", "program": "dft", "known_error": "On metals of V to Ni other than oxides and halides in our tests, it told rightly whether a magnet has a net moment or is an antiferromagnet in 82 of 96, made strong magnets' net moments 14% too large on average, and gave moments to 13 of 22 that have no magnetic order. Its competing phases and elements may have used any of our builds. Put on one zero, their energies agreed within 0.13 meV per atom in nine of ten, but about one magnetic run in fifty ended in another state."}, "notes": ["The moments are spins alone, and a site's is that within a sphere whose radius is about 0.4 of its atom's shortest bond."], "caution": "Some of these results are doubtful; see the notes after them.", "values": {"magnetic_order": "ferrimagnetic", "kind_of_order_is_decided_in_this_method": false, "net_moment_μB_per_formula_unit": 0.07, "magnetisation_T": 0.003, "site_moments_μB": {"Ni": -0.09, "Rh": 0.06}, "spin_polarisation_at_fermi_level_percent": -1, "list_of_orders": [{"order": "parallel spins", "energy_meV_per_magnetic_atom": 0}, {"order": "no moments", "energy_meV_per_magnetic_atom": 1.9}]}, "structure": {"cell": {"a": 7.323, "b": 12.727, "c": 7.323, "beta": 107.76}, "sites": [["Sr", "4i", 0.2512, 0, 0.7492], ["Sr", "8j", 0.2485, 0.3428, 0.748], ["Ni", "2a", 0, 0, 0], ["Rh", "2d", 0, 0.5, 0.5]], "relaxed_in": "r²SCAN+rVV10", "starting_structure": "a calculated one from the Alexandria database"}, "ground_state": {"method": "r²SCAN+rVV10", "program": "dft", "energy_above_hull_meV_per_atom": 75}, "notes_on_the_results": {"notes": ["By their coarse meshes of k-points, the list's energies can be several meV off.", "The polarisation is averaged over about 0.1 eV, and is negative since it favours the minority spin.", "The magnetic order is undecided, since the lowest states are too close to rank with confidence. The values are for one of them. Spins are opposed in all of the Ni–Rh pairs at 4.32 Å and in all at 5.92 Å. DFT often gives a metal weak moments that the real one lacks, so this one's may not be real.", "This is the lowest state found from two collinear starts. The list's distances and energies, per Ni or Rh atom, are from rougher runs with fewer k-points, on the structure relaxed from parallel spins. With the two compared states relaxed and with the full k-points, the best other state whose large spins aren't parallel lies 1.9 meV per Ni or Rh atom higher."]}}